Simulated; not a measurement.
{"formula": "MoN", "space_group": "P6_3mc", "property": "the elastic constants, and the bulk, shear and Young's moduli", "method": {"name": "small strains, starting from the crystal as relaxed in revPBE", "program": "our DFT code", "run_in": "revPBE", "as_run": ["Our DFT code strained the relaxed crystal, in revPBE."], "in_general": "The cell is strained slightly along each independent direction, its atoms are relaxed, and the elastic constants are read from the stresses, in the ground state's own method and magnetic order. The moduli are Hill's means for a dense polycrystal at 0 K. They say how a perfect crystal gives at first, and nothing of when it yields or breaks. Our DFT code, VASP or ABINIT gives the forces and stresses, and our own scripts fit the constants to them. Outside our DFT code they also relax the atoms, and they correct VASP's stress for its cutoff."}, "notes": ["Our DFT code strained the relaxed crystal, in revPBE."], "caution": "Some of these results are doubtful; see the notes after them.", "structure": {"cell": {"a": 5.767, "c": 5.679}, "sites": [["Mo", "2a", 0, 0, 0], ["Mo", "6c", 0.4878, 0.5122, 0.0094], ["N", "2b", "1/3", "2/3", 0.7373], ["N", "6c", 0.1664, 0.8336, 0.2639]], "relaxed_in": "revPBE", "starting_structure": "a measured one from the Crystallography Open Database"}, "values": {"bulk_modulus_in_GPa": 320, "shear_modulus_in_GPa": 203, "Young's_modulus_in_GPa": 503}, "notes_on_the_results": {"notes": ["Elastic constants in GPa (atoms relaxed under strains of about 2%, x along a and y in the plane of a and b): C₁₁ = 516, C₁₂ = 176, C₁₃ = 207, C₃₃ = 703, C₄₄ = 240.", "A polycrystal, by Hill's mean: bulk modulus 320 GPa, shear modulus 203 GPa, Young's modulus 503 GPa, Poisson's ratio 0.24.", "A strain moves atoms by up to 0.07 Å, so a constant may depend on the strain's size."]}, "run_times": {"this_calculation": ["Our DFT code, revPBE relaxation in a fixed cell for the elastic constants, 5 runs (16 atoms, 12×12×12 k-mesh): from 21 s (3 steps) to 12 min (12 steps) on 16 vCPUs, summing to 19 min.", "Our DFT code, revPBE single point for the elastic constants (16 atoms, 12×12×12 k-mesh): 14 s on 16 vCPUs (AMD EPYC).", "Together these used 5.1 vCPU-hours."]}}